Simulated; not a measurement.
{"formula": "Ag2HgSnTe3S", "space_group": "Cm", "property": "point defect", "of": {"defect": "Al on Sn's site"}, "method": {"name": "r²SCAN+rVV10 supercell at one k-point, searched from several starting structures in PBEsol, corrected for its size, and set against HSE06's band edges", "program": "VASP 6.6.1, with our DFT code for the band edges and the permittivity, and pydefect 0.10.1 for the correction", "known_error": "Twenty-four acceptors' levels were 0.26 eV from measured ones on average, and mostly too deep; formation energies were 0.5 eV off for Schottky and Frenkel pairs, nearly all in halides, and a like calculation of neutral oxygen vacancies was 0.8 eV off."}, "notes": ["Only the nearest neighbours are listed, so longer bonds may be left out.", "The remaining notes are on the crystal's structure and ground state.", "The ground state's two gaps alone don't show whether spin–orbit coupling has inverted the bands.", "r²SCAN+rVV10 puts Cu's and Ag's filled d levels too high, so such a compound's gap is typically 0.6 to 1.1 eV too narrow, and can close."], "caution": "Some of these results are doubtful; see the notes after them.", "structure": {"cell": {"a": 8.739, "b": 8.94, "c": 7.628, "beta": 124.69}, "sites": [["Ag", "4b", 0, 0.219, 0], ["Hg", "2a", 0.5279, 0, 0.4713], ["Sn", "2a", 0.0243, 0, 0.4622], ["Te", "2a", 0.6351, 0, 0.1879], ["Te", "4b", 0.1214, 0.2446, 0.7298], ["S", "2a", 0.1451, 0, 0.2423]], "relaxed_in": "r²SCAN+rVV10", "starting_structure": "a calculated one from the Open Quantum Materials Database"}, "values": {"stable_charges": null, "transition_levels": null, "formation_energy_with_fermi_level_at_valence_band_top_eV": null, "formation_energy_with_fermi_level_in_mid_gap_eV": null}, "ground_state": {"method": "r²SCAN+rVV10", "program": "our DFT code", "energy_above_hull_meV_per_atom": 46, "magnetic_order": "none"}, "notes_on_the_results": {"notes": ["Charges from +1 to −1 were calculated, in a supercell of 48 atoms whose images lie 11.8 Å apart. There, at one mean-value k-point, away from Γ, VASP relaxed ten defect structures with PBEsol, and then, with r²SCAN+rVV10, the best at each charge that the defect held. A relaxation stops, often at its first step in the second functional, once it is predicted to gain under 4 meV more in the first or 8 meV in the second, and that gain is counted. One that runs out of steps may have up to 50 meV left. The size correction (after Kumagai and Oba) uses a static permittivity of 12.9 to 16.4 by axis, from our DFT code's perturbation theory with r²SCAN. That functional gives this crystal a direct gap of only 0.28 eV, so the permittivity is a rough one, from a coarse k-mesh that avoids the points of high symmetry.", "The band edges are HSE06's, by our DFT code, 0.6 eV apart. Aligned by the mean electrostatic potential, HSE06's valence-band top lies 0.27 eV below r²SCAN+rVV10's, and its conduction-band bottom 0.07 eV above r²SCAN+rVV10's, whose gap is 0.21 eV with the supercell's settings. These values leave out spin–orbit coupling, which narrows the ground state's gap by 0.10 eV. Unless it is said below, a deep level stays put while those edges move, so its depth changes by that edge's shift.", "The defect's levels aren't settled, since at a charge of +1 and 0 the whole cell rearranged. Started from the same rearrangement, the perfect supercell gains nothing that matters in PBEsol, so the rearrangement is the defect's own, and reaches too far for this cell.", "The study goes on without counting those runs of the defect, so none of the numbers below is settled. That leaves no calculated state at a charge of +1 and 0, though one there may be stable. It may lie far lower, so any formation energy below may be far too high, and any charge beyond those that were calculated is a guess. As the Fermi level rises through the gap, the defect's charge goes from 0 to −1. (0/−1) isn't settled: at a charge of 0, a state that holds its hole may be missing. It isn't known whether the defect can turn positive.", "At a charge of −1, it has 1 S at 2.25 Å and 3 Te at 2.62 to 2.65 Å, where Sn had 1 S at 2.44 Å and 3 Te at 2.77 to 2.80 Å.", "Formation energy, not settled: 1.08 eV with the Fermi level in mid-gap (1.33 eV or less at the valence-band top and 0.80 eV at the conduction-band bottom), under the conditions of growth that favour the defect most, with chemical potentials, counted from the elements at 0 K, of −2.62 eV for Al and −0.71 eV for Sn, in equilibrium with elemental Te, solid Ag₂Te from the Materials Project, solid SnS₂ from the Materials Project and solid AgAlS₂ from the Materials Project. These energies put the crystal 46 meV per atom above its competing phases of other formulas, so it is taken as level with them, which narrows the chemical potentials' range or fixes them.", "At a charge of −1 at least one starting structure didn't settle, or rearranged the whole cell, and is left out.", "These further numbers aren't settled. States at a charge of +1 and 0 aren't counted, since the whole cell rearranged. If they are counted, then by r²SCAN+rVV10's own states, at +1, 0 and −1, (0/−1) lies 3.27 eV inside the valence band, the uncounted state at a charge of +1 misses being stable by 3.62 eV and the uncounted state at a charge of 0 misses being stable by 3.27 eV. A level so far inside a band says little of the defect, since one of its two states is then far from the lowest at its charge. A carrier in a wide orbital is counted from its band edge there, and moves with it from r²SCAN to HSE06. The energy of so spread a hole depends on the cell. At its one k-point, the perfect crystal's highest filled level lies 0.19 eV below the valence-band top."]}, "run_times": {"this_property": ["Our DFT code, r²SCAN single point, 2 runs (8 atoms): 10 s (36 k-points) and 34 s (144 k-points) on 4 vCPUs (Intel Xeon).", "Our DFT code, r²SCAN single point with band energies (8 atoms, 100 k-points, bands at 147 k-points): 38 s on 16 vCPUs (Intel Xeon).", "Our DFT code, r²SCAN single point with band energies, 3 runs (8 atoms, 100 k-points): from 17 s (bands at 15 k-points) to 20 s (bands at 20 k-points) on 4 vCPUs, summing to 56 s.", "Our DFT code, HSE06 single point with band energies, 2 runs (8 atoms, 75 k-points): 3.3 min (bands at 5 k-points) and 3.8 min (bands at 4 k-points) on 16 vCPUs (AMD EPYC).", "Our DFT code, HSE06 single point (8 atoms, 75 k-points): 2.4 min on 16 vCPUs (AMD EPYC).", "Our DFT code, r²SCAN single point with band energies (8 atoms, 75 k-points, bands at 4 k-points): 21 s on 4 vCPUs (AMD EPYC).", "Our DFT code, r²SCAN DFPT permittivity and Born charges with their ground state (8 atoms, 32 k-points): 2.2 min on 16 vCPUs (AMD EPYC).", "Our DFT code, r²SCAN DFPT Γ-point phonons with their ground state (8 atoms, 32 k-points): 12 min on 16 vCPUs (AMD EPYC).", "pydefect, finite-size charge corrections, 9 runs: 2 s each on 4 vCPUs (Intel Xeon), summing to 18 s.", "Its runs, timed or not, include those on the perfect crystal, and any on an element, but not those behind its hull of competing phases."]}}